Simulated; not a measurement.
{"film": "amorphous InGaZnO₄", "defect": "one H in an oxygen vacancy", "method": "Plane-wave PAW DFT in VASP 6.6.1, with the potentials In_d, Ga_d_GW, Zn, O and H, at 450 eV, in a periodic amorphous cell of about 72 metal atoms, made self-consistent at the one k-point (¼, ¼, ¼). Each run begins with a rough one in PBEsol, which in a charged cell gives a BRMIX warning, as it starts from neutral atoms. Every run is a single point at a structure that r²SCAN relaxed in our DFT code, in a cell that a learned potential had quenched. A defect's structure is a minimum from a search about one site. It needn't be the lowest there, nor its charge the stable one. The cell has one defect for about 100 O, and a uniform background cancels any charge. Its O are matched to the perfect film's by the least movement, which also names any vacant site, and a distance from the defect is from the nearest of that site and its H. r²SCAN and LAK are meta-GGAs, and HSE06 is a screened hybrid. A shift is a core electron's binding energy, as XPS sees it, less its element's mean in the perfect cell. An initial-state shift has no hole, and is that of the depth of r²SCAN's 1s level, for the metals too. A shift with the hole comes from the cost in total energy of taking an electron from one atom's O 1s, In 3d, Ga 2p or Zn 2p shell and out of the cell, while the valence electrons relax, without spin, and the atoms and the other core electrons are held. That cost less the 1s level's depth is set against its mean over eight O, or two atoms of that metal, drawn at random from the perfect cell, and the difference is added to the initial-state shift. A defect's cell is aligned with the perfect one on the levels of the half of the atoms that lie furthest from the defect. The atoms described are any hydroxyl's O, the nearest metal to any H on metal and, where electrons are trapped, the nearby metal or pair of metals whose spheres gain most s electrons in r²SCAN. Beside an H, those must also match the metals that hold the electrons in our DFT code. If that leaves no O or no metal, the most changed one is added, which is that within 4 Å whose 1s level the defect moves most, up or down. In, Ga and Zn count as bonded to O within 2.65, 2.35 and 2.5 Å, and to H within 2.45, 2.2 and 2.25, and H to O within 1.3.", "film's_making": "The film is modelled by 8 cubic, periodic and stoichiometric cells of 168 atoms, with no surface and no hydrogen of their own. A learned potential cooled each from a melt, at 10 K/ps from 1,900 to 700 K, at no pressure. r²SCAN relaxed the cells to zero pressure, though a cube keeps a shear stress of about 1 GPa, and aged them: it put a vacancy (neutral, and +2) or a proton at each O, or a hydride beside each metal atom, relaxed, undid that and relaxed again, and kept any form that was over 0.04 eV lower with no O–O or metal–metal bond. A wider search can still find lower ones. A sputtered or ALD film isn't made so, and its structure may differ.", "known_errors": "An initial-state shift can have the wrong sign beside a defect: in our first 450 or so defects, r²SCAN's hole added 0.4 to 1.0 eV at a hydroxyl, and took 0.3 to 1.0 eV from a metal with trapped electrons, 0.2 ± 0.1 from a hydride's metal and 0.1 ± 0.2 from an O beside a vacancy. Beside a charged defect that was alone, with no free carriers, the shifts would be roughly 0.2 eV higher for each positive charge and lower for each negative one, which can be 100% of them, and that isn't added. The few drawn atoms leave the zero of the shifts with a hole unsure by about 0.04 eV, or 8% of a shift of 0.5 eV. In five defects' cells, a cutoff of 600 eV or four k-points moved r²SCAN's shifts by at most 0.01 eV, or 2% of their mean size. Between gases, such shifts were within about 5% of those of PySCF with all electrons, though each metal had only two or three gases. No larger cell was tried, and no second code has repeated a film.", "lab_check": "Against hydroxyls' measured O 1s shifts in eight crystalline hydroxides and oxyhydroxides, r²SCAN's were 14% (0.16 eV) off on average, mostly too small, which passes our bar of 25%. LAK's and HSE06's were 12% off. In amorphous InGaZnO₄, ZnGa₂O₄ and ZnAl₂O₄, seven separations of O 1s from a metal's line, less the same in that metal's own oxide, were 92% (0.23 eV) off in r²SCAN, which misses that bar, though the sources themselves scatter by 0.1 to 0.3 eV. The shifts of metal–metal bonds in GaSe and InSe had the right sign and were 33% too small, but are too few for a test. No shift at a vacancy or a hydride was checked.", "series": "XPS shifts: single H atoms in oxygen vacancies in amorphous InGaZnO₄", "cell": {"name": "cell 7, site 114", "atoms_with_no_defect": "In24 Ga24 Zn24 O96", "side_Å": 12.85, "film's_density_g/cm³": 5.84}, "charge": "+1", "hydrogen_is": "H on metal", "metals_about_the_vacant_site_in_the_perfect_film": "InGa2Zn", "atoms_within_4_Å_of_the_defect_or_described_below,_by_their_numbers_in_this_cell,_xyz_in_Å": "the vacant site: -0.54 -0.04 -0.31; H 167: 0.00 0.00 0.00; Zn 55: 0.60 1.07 -1.44; In 0: -0.02 -0.20 1.90; Ga 31: -2.47 0.73 -0.88; O 119: -1.24 2.05 -1.24; O 140: -2.73 0.80 0.93; O 99: -2.82 -1.04 -1.39; O 164: 1.50 2.31 -0.05; O 141: -0.52 -2.26 1.69; O 113: -0.88 -0.21 -3.16; O 92: -0.13 2.07 2.12; O 86: 2.10 0.01 -2.25; O 136: 2.03 -0.03 2.37; Zn 53: -0.32 3.16 0.27; Ga 38: -1.95 -1.69 -2.89; O 159: 2.01 -2.71 -0.44; Zn 61: 0.66 -3.39 0.76; Ga 47: -2.04 2.10 2.09; In 22: 3.03 1.50 1.18; Ga 30: 3.00 -1.42 -1.38; O 74: 3.67 -0.41 0.30; O 118: -0.46 -2.80 -2.82; O 76: -1.39 0.10 3.49; O 98: 1.09 2.42 -2.88; In 10: 0.95 -1.23 -3.75; O 129: -3.78 1.59 -1.93", "about_this_form": ["The film doesn't go back once this defect is undone, so its changes include a lasting rearrangement."], "atoms": [{"line": "O 1s of atom 118", "is": "the most changed O within 4 Å", "neighbours_(and_how_many_O_each_metal_has)": "Ga at 1.86 Å (4 O), Zn at 2.03 Å (5 O), In at 2.20 Å (6 O), In at 2.31 Å (6 O)", "from_the_defect_Å": 3.73, "in_the_perfect_film": "Ga at 1.80 Å (4 O), Zn at 2.03 Å (5 O), In at 2.20 Å (6 O), In at 2.37 Å (6 O)", "moved_from_there_Å": 0.35, "initial-state_shift_in_r²SCAN_eV": 0.17, "of_which_the_change_from_the_perfect_film_eV": -0.46, "shift_with_the_hole_eV": {"r²SCAN": 0.14, "LAK": 0.16, "HSE06": 0.16}}, {"line": "Zn 2p of atom 55", "is": "the nearest metal to an H on metal", "neighbours": "O at 2.01, 2.03, 2.06 and 2.09 Å; H at 1.90 Å; nearest metal Zn at 2.86 Å", "from_the_defect_Å": 1.9, "in_the_perfect_film": "O at 1.95, 2.06, 2.11, 2.12, 2.22 and 2.27 Å; nearest metal Zn at 2.96 Å", "moved_from_there_Å": 0.15, "initial-state_shift_in_r²SCAN_eV": 0.0, "of_which_the_change_from_the_perfect_film_eV": 0.56, "shift_with_the_hole_eV": {"r²SCAN": -0.23, "LAK": -0.23, "HSE06": -0.24}}], "other_atoms_within_4_Å": {"columns": "the atom (and its neighbours), its distance from the defect in Å, its initial-state shift in r²SCAN, and the change in that from the perfect film, in eV", "rows": ["In 0 (4 O and 1 H, was 5 O) 1.91 0.04 0.03", "Ga 31 (4 O, was 5 O) 2.16 0.52 0.20", "O 119 (InGaZn2) 2.39 0.24 0.29", "O 140 (Ga2Zn) 2.65 0.39 -0.08", "O 99 (Ga3) 2.71 1.10 0.37", "O 164 (In2Zn2) 2.75 -0.18 -0.08", "O 141 (InGaZn) 2.87 -0.08 0.04", "O 113 (In2Ga, was In2GaZn) 2.88 0.42 0.26", "O 92 (In2GaZn, was In3Ga) 2.97 -0.06 -0.11", "O 86 (InGa2Zn) 3.07 -0.03 0.23", "O 136 (In2GaZn) 3.12 -0.08 -0.07", "Zn 53 (5 O, was 4 O) 3.19 -0.18 -0.21", "Ga 38 (4 O) 3.37 0.63 -0.01", "O 159 (InGaZn) 3.40 -0.13 0.07", "Zn 61 (4 O) 3.53 0.24 0.12", "Ga 47 (4 O) 3.54 -0.21 -0.07", "In 22 (6 O) 3.58 0.15 -0.28", "Ga 30 (5 O) 3.59 -0.07 0.02", "O 74 (In2Ga2) 3.70 0.17 -0.16", "O 76 (In3) 3.75 -0.49 0.04", "O 98 (InGaZn2) 3.92 -0.84 -0.06", "In 10 (6 O) 3.94 -0.13 -0.08", "O 129 (InGaZn2) 3.98 0.57 0.31"]}, "initial-state_shifts_in_r²SCAN_of_the_cell's_95_O": {"mean_change_from_the_perfect_film_of_the_15_within_4_Å_eV": 0.04, "greatest_eV": {"here": 1.1, "at_the_same_sites_in_the_perfect_film": 0.81}, "number_over_+0.8_eV": {"here": 3, "at_the_same_sites_in_the_perfect_film": 1}}, "rough_addition_to_the_shifts_beside_the_defect_if_it_were_alone,_with_no_background_or_free_carriers,_as_a_point_charge_in_the_film's_calculated_static_permittivity_eV": 0.2, "mean_seconds_for_one_hole_on_16_vCPUs,_with_the_last_two_starting_from_r²SCAN's_orbitals": {"the start in PBEsol": 286, "r²SCAN": 413, "LAK": 500, "HSE06": 2948}, "run_times": ["r²SCAN ground state, with core levels and field gradients, in VASP, 2 runs (168 atoms): 541 to 696 s each on 16 vCPUs (AMD EPYC, Intel Xeon).", "single points with a core hole in r²SCAN, then LAK, then HSE06, in VASP, 2 runs (168 atoms): 3,575 to 4,723 s each on 16 vCPUs (AMD EPYC, Intel Xeon).", "LAK ground state, with core levels and field gradients, in VASP (168 atoms): 862 s on 16 vCPUs (AMD EPYC).", "HSE06 ground state, with core levels and field gradients, in VASP (168 atoms): 3,326 s on 16 vCPUs (AMD EPYC)."]}